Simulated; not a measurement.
{"formula": "MgSnP2", "space_group": "I-42d", "property": "Raman spectrum", "method": {"name": "harmonic modes at Γ, from force constants, Born charges and Raman tensors by perturbation theory in r²SCAN, with Placzek's formula for a powder's areas at 532 nm and 300 K, off resonance", "program": "The DFT code, with our own scripts for the modes, their symmetries and their areas", "known_error": "In our tests on 40 insulators, half of 110 measured Raman lines were met within 1.4%, and nine in ten within 7%; the line of largest area was the one that is measured strongest in 8 of 10 crystals (whose spectra we took from memory), and no efficiency was set against a measured one."}, "notes": ["Strongest means of largest area. Widths aren't calculated, and a narrow line may stand taller.", "Stability away from Γ wasn't calculated.", "The values leave out spin–orbit coupling.", "The remaining notes are on the crystal's structure and ground state.", "The gap in r²SCAN is typically 20 to 30% too narrow, by our tests."], "caution": "Some of these results are doubtful; see the notes after them.", "structure": {"cell": {"a": 5.901, "c": 11.494}, "sites": [["Mg", "4a", 0, 0, 0], ["Sn", "4b", 0, 0, 0.5], ["P", "8d", 0.2538, 0.25, 0.125]], "relaxed_in": "r²SCAN", "starting_structure": "a calculated one from the Materials Project"}, "values": {"lines_allowed_by_symmetry": 13, "strongest_line_cm-1": 296, "strongest_line_percent_of_area": 42, "strongest_line_efficiency_1e-9_per_cm_per_sr": 2200, "total_efficiency_1e-9_per_cm_per_sr": 5200, "lines": [{"frequency_cm-1": 91, "symmetry": "E", "area_percent_of_strongest": "<1", "kinetic_energy_and_motion": "Sn 67%, P 21%"}, {"frequency_cm-1": 121, "symmetry": "B2", "area_percent_of_strongest": 7, "kinetic_energy_and_motion": "Mg 40%, P 32%, Sn 27%"}, {"frequency_cm-1": 135, "symmetry": "E", "area_percent_of_strongest": 51, "kinetic_energy_and_motion": "P 43%, Mg 35%, Sn 22%"}, {"frequency_cm-1": 296, "symmetry": "A1", "area_percent_of_strongest": 100, "kinetic_energy_and_motion": "P 100%; stretches Sn–P"}, {"frequency_cm-1": 325, "symmetry": "E", "area_percent_of_strongest": 35, "kinetic_energy_and_motion": "P 76%; stretches Sn–P"}, {"frequency_cm-1": 331, "symmetry": "B2", "area_percent_of_strongest": 12, "kinetic_energy_and_motion": "P 72%, Mg 15%; stretches Sn–P"}, {"frequency_cm-1": 337, "symmetry": "E", "area_percent_of_strongest": 6, "kinetic_energy_and_motion": "P 60%, Mg 36%; stretches Mg–P"}, {"frequency_cm-1": 344, "symmetry": "E", "area_percent_of_strongest": 7, "kinetic_energy_and_motion": "P 56%, Mg 40%; stretches Mg–P"}, {"frequency_cm-1": 354, "symmetry": "B2", "area_percent_of_strongest": 5, "kinetic_energy_and_motion": "P 66%, Mg 33%; stretches Mg–P"}, {"frequency_cm-1": 365, "symmetry": "B1", "area_percent_of_strongest": 8, "kinetic_energy_and_motion": "P 68%, Mg 31%; stretches Mg–P"}], "other_lines_cm-1": [118, 237, 255], "optical_modes_by_where_symmetry_allows_them": {"Raman": "A1 + 3B1", "Raman and infrared": "3B2 + 6E", "neither Raman nor infrared": "2A2"}, "mean_electronic_permittivity": 8.13}, "ground_state": {"method": "r²SCAN", "program": "dft", "energy_above_hull_meV_per_atom": 0, "magnetic_order": "none"}, "notes_on_the_results": {"notes": ["Of the 13 lines, 10 are described in full. What is described has about 97% of the area, and takes in the 8 strongest.", "The Raman tensors hadn't quite settled with the k-points and the real-space grids. The DFT code bounds their error by 22% of the largest entry, and a strength goes as their square.", "With a least direct gap of only 1.76 eV in r²SCAN, the Raman strengths are rough, and in our test a gap of 1.2 eV gave ZnO the wrong strongest line. They grow fast as a gap narrows, so any error in the gap shows in them, and a laser of 2.33 eV that is near the real gap, or above it, gives other strengths, by resonance.", "Polar modes are given at their transverse frequencies, with only the Raman area that is scattered near those. Their longitudinal and oblique waves scatter at other frequencies, up to 388 cm⁻¹, and are left out of the lines, the total and the shares."]}, "run_times": {"this_property": ["r²SCAN DFPT Γ-point phonons, permittivity and Born charges with their ground state (8 atoms, 75 k-points, 672-point k-mesh for the field's response in a reduced basis): 2.1 min on 16 vCPUs (AMD EPYC).", "r²SCAN DFPT Raman tensors and χ⁽²⁾ with their ground state, 2 runs (8 atoms, 6×6×6 k-mesh for the field's response in a reduced basis): 6.7 min (4×4×4 k-mesh) and 7.1 min (6×6×6 k-mesh) on 16 vCPUs (AMD EPYC).", "Together these used 4.3 vCPU-hours."]}}